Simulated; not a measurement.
{"formula": "YMgInAl", "space_group": "Pmmm", "property": "electric field gradients and quadrupole couplings", "method": {"name": "r²SCAN", "program": "dft", "known_error": "In our tests on 74 crystals, 83 quadrupole couplings of various elements lay typically 10% from the measured ones, and within 25% four times in five, though small ones can be far off."}, "notes": ["The gradients are for atoms at rest. Vzz is the tensor's principal value of largest size. A coupling is the size of eQVzz/h, for the isotope's tabulated quadrupole moment Q (Stone, IAEA, INDC(NDS)-0833, 2021).", "Spin–orbit coupling is left out, which can move the gradients at and beside In. In our tests it moved some heavy elements' by next to nothing, and Bi's in Bi₂Se₃ by over half."], "caution": "Some of these results are doubtful; see the notes after them.", "structure": {"cell": {"a": 4.414, "b": 4.461, "c": 4.542}, "sites": [["Y", "1a", 0, 0, 0], ["Mg", "1g", 0, 0.5, 0.5], ["In", "1d", 0.5, 0, 0.5], ["Al", "1f", 0.5, 0.5, 0]], "relaxed_in": "r²SCAN", "starting_structure": "a calculated one from the Alexandria database"}, "values": {"sites": {"Y": {"Vzz_1e21_V_per_m2": 1.26, "asymmetry": 0.78}, "Mg": {"Vzz_1e21_V_per_m2": 0.62, "asymmetry": 0.19, "isotope": "25Mg", "quadrupole_coupling_size_MHz": 2.98, "highest_NQR_line_MHz": 0.888}, "In": {"Vzz_1e21_V_per_m2": 10.8, "asymmetry": 0.78, "isotope": "115In", "quadrupole_coupling_size_MHz": 203, "highest_NQR_line_MHz": 32.0}, "Al": {"Vzz_1e21_V_per_m2": 2.36, "asymmetry": 0.83, "Vzz_axis": "along c", "isotope": "27Al", "quadrupole_coupling_size_MHz": 8.36, "highest_NQR_line_MHz": 2.27}}}, "ground_state": {"method": "r²SCAN", "program": "dft", "energy_above_hull_meV_per_atom": 51, "magnetic_order": "none"}, "notes_on_the_results": {"notes": ["By Löwdin's projections, Al's p orbital along the axis of Vzz holds 0.70 electrons, and the two across it 0.87 each on average. These counts move charge from anions to cations, so they compare only between sites with like neighbours, and to about 0.03 electron. In our tests an imbalance of under 0.2 electron followed the gradient poorly.", "At Y, Mg and In, a coarser mesh of k-points may change the gradient by up to a quarter, or by 0.04 × 10²¹ V/m² where it is small.", "Where the asymmetry is near 1, Vzz's sign and axis say little."]}, "run_times": {"this_property": ["r²SCAN single point with electric field gradients, 2 runs (4 atoms): 10 s (4,394 k-points) and 18 s (11,016 k-points) on 16 vCPUs (AMD EPYC).", "r²SCAN single point (4 atoms, 2,420 k-points): 20 s on 4 vCPUs (AMD EPYC).", "Together these used 8.8 vCPU-minutes."]}}